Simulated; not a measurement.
{"formula": "SrSn(PO4)2", "space_group": "P-3", "property": "orbital make-up of the electronic states", "method": {"name": "r²SCAN, with Löwdin's projections of the states", "program": "our DFT code", "known_error": "In our tests on 61 crystals, our DFT code and VASP agreed within 0.05 eV on a centre and 1 point on a share nine times in ten, but another choice of orbitals often changes a share by 10 to 60% of itself, and typically moves a centre by 0.1 eV, or by 0.3 for an early metal's d and 0.7 for a metal's p."}, "notes": ["Our DFT code projects the states on free atoms' orbitals, made orthogonal by Löwdin's method, and our own script averages over energy, so counts and shares are approximate.", "A shell's centre is the mean energy of the middle 80% of its filled states, over all its element's atoms, and its marks are the means around their 10% and 90% points. Its count includes its share of the bonds, so a formally empty shell has one too.", "What a shell has below the lowest energy that is counted, as in the 2s bands of N, O and F, is left out, so its count can be short.", "Energies are from the valence-band top, and states are counted down to −12 eV, or −17 for Sn 5s. A shell may have gaps between its marks, so its centre is a mean and needn't be a level. Weight in a distant band can pull a mark far out, and the centre too.", "The shares of the highest filled and the lowest empty state are means over any states that are degenerate with them. Those within 0.3 eV can differ, since a flatter band nearby can outweigh that state.", "The empty d shell of Sr is projected on for the shares, and not for the counts.", "The d shell of Sr is wide enough to take in part of the neighbours' states, so its weight in the filled states can be too high.", "These states are calculated without spin–orbit coupling, which would split Sn 5p.", "The remaining notes are on the crystal's structure and ground state.", "The gap in r²SCAN is typically 20 to 30% too narrow, by our tests."], "caution": "Some of these results are doubtful; see the notes after them.", "structure": {"cell": {"a": 4.87, "c": 7.466}, "sites": [["Sr", "1a", 0, 0, 0], ["Sn", "1b", 0, 0, 0.5], ["P", "2d", "1/3", "2/3", 0.2594], ["O", "2d", "1/3", "2/3", 0.0576], ["O", "6g", 0.0574, 0.3475, 0.3277]], "relaxed_in": "r²SCAN", "starting_structure": "a calculated one from the Alexandria database"}, "values": {"filled_shells": {"Sn 5s": {"electrons_per_atom": 0.6, "centre_eV": -8.32, "lower_mark_eV": -9.7, "upper_mark_eV": -3.4}, "Sn 5p": {"electrons_per_atom": 0.9, "centre_eV": -5.88, "lower_mark_eV": -8.1, "upper_mark_eV": -2.5}, "P 3p": {"electrons_per_atom": 1.1, "centre_eV": -4.96, "lower_mark_eV": -7.1, "upper_mark_eV": -2.6}, "O 2p": {"electrons_per_atom": 5.1, "centre_eV": -2.69, "lower_mark_eV": -6.6, "upper_mark_eV": -0.5}}, "shares_within_0.3_eV_of_the_valence_band_top_percent": {"O 2p": 96, "Sr 4d": 1, "P 3p": 1, "the rest": 2}, "shares_within_0.3_eV_of_the_conduction_band_bottom_percent": {"Sn 5s": 39, "O 2p": 17, "the rest": 43}, "shares_of_the_highest_filled_state_percent": {"O 2p": 98, "the rest": 2}, "shares_of_the_lowest_empty_state_percent": {"Sn 5s": 37, "O 2p": 14, "the rest": 49}}, "ground_state": {"method": "r²SCAN", "program": "our DFT code", "energy_above_hull_meV_per_atom": 27, "magnetic_order": "none"}, "notes_on_the_results": {"notes": ["The rest of the states lies in shells that aren't named, such as most elements' outer s, or in no orbital, as between the atoms. At the conduction-band bottom it is so large that the named shells are a poor description. Most metals' empty p shells aren't projected on, so their neighbours' counts and shares take in part of that weight.", "The remaining notes are on the crystal's structure and ground state.", "The crystal lies 27 meV per atom above another structure of this formula, a measured one (COD 7001617) in space group C2/c."]}, "run_times": {"this_property": ["Our DFT code, r²SCAN single point with density of states, 2 runs (12 atoms, 144 k-points, 1,352-point k-mesh for the density of states): 12 s each on 16 vCPUs (AMD EPYC).", "Of these, the runs added for the analysis of the shells (methods run: r²SCAN) used 3.2 vCPU-minutes.", "Of these, the runs added for the analysis of the band edges (methods run: r²SCAN) used 3.2 vCPU-minutes.", "A calculation may also rest on runs that weren't added for it."]}}